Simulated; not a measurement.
{"formula": "Fe3Ga", "space_group": "Pm-3m", "property": "dilute substitutional solute", "of": {"solute": "Cr"}, "method": {"name": "r²SCAN supercell, relaxed in a fixed cell and corrected for its strain", "program": "dft", "known_error": "In pure non-magnetic metals, plain r²SCAN missed 22 measured heats of solution by 0.13 eV on average and up to 0.5, 32 changes of volume by 0.6 Å³ and up to 3.8, with transition metals' the worst, and 18 bindings with a vacancy by 0.07 eV and up to 0.2, and all three heats at saturation were 0.3 to 0.7 eV too high; no compound was checked; no magnet was checked in this functional."}, "notes": ["One atom of Cr took the place of one of Fe or Ga in a ferromagnetic supercell of 64 atoms that repeats every 10.3 Å, and the atoms were relaxed in the fixed cell. Each of two unlike sites was calculated.", "The remaining notes are on the crystal's structure and ground state.", "r²SCAN can give a metal moments that are too large, or that the real one lacks, and can choose the wrong order."], "values": {"replaces": "Fe", "heat_of_solution_from_its_element_eV": 0.86, "chemical_potential_of_the_replaced_atom_for_that_heat_from_its_element_eV": -0.14, "heat_of_solution_at_saturation_eV": 0.93, "change_of_volume_Å3_per_solute_atom": 3.6, "solute_moment_μB": 2.2}, "structure": {"cell": {"a": 3.642}, "sites": [["Fe", "3c", 0, 0.5, 0.5], ["Ga", "1a", 0, 0, 0]], "relaxed_in": "r²SCAN", "starting_structure": "a measured one from the Crystallography Open Database"}, "ground_state": {"method": "r²SCAN", "program": "dft", "energy_above_hull_meV_per_atom": 0, "magnetic_order": "ferromagnetic"}, "notes_on_the_results": {"notes": ["Its heat of solution on Fe is 0.86 eV, counted from antiferromagnetic bcc Cr (space group Im-3m). That is for the growth of the host that favours the solute most, with a chemical potential, counted from the element at 0 K, of −0.14 eV for Fe, in equilibrium with solid Fe₃Ga₄ from the Materials Project. The heat would be 0.95 eV on Ga, in the growth that favours each. So those differences needn't be site preferences. The Cr prefers the site of Fe to that of Ga by 0.45 eV where the host is grown poorest in Fe, and the site of Ga to that of Fe by 0.03 eV where it is poorest in Ga. At saturation the heat on Fe is 0.93 eV, with chemical potentials, counted from the elements at 0 K, of −0.02 eV for Cr and −0.09 eV for Fe, in equilibrium with solid Cr₄Ga from Alexandria and solid CrGa (structure by analogy). That heat depends on how stable solid Cr₄Ga and solid CrGa really are, for which only a predicted structure was used. The higher the heat at saturation, the less dissolves. r²SCAN puts the magnetic metal Cr too low in energy beside many of its compounds, so a heat that is counted from it may be some tenths of an eV too high, above all where the solute loses its moment.", "With the Cr on Fe, relaxing moves the nearest atoms: 8 Fe by 0.03 Å outwards; 4 Ga by 0.02 Å inwards. The Cr stays on the site, and as nearest neighbours has 4 Ga at 2.55 Å and 8 Fe at 2.61 Å. By the cell's stress and the host's bulk modulus, each atom of Cr would swell the crystal by 3.6 Å³, or 30% of a mean atom's volume. The Cr has a moment of 2.19 μB, along the host's. It changes the crystal's net moment by +0.63 μB.", "On Ga the Cr would change the volume by +0.1 Å³, has a moment of 3.18 μB against the host's, and has 12 Fe at 2.59 Å.", "No site between the atoms was calculated. Each cell was relaxed again after the Cr had been pushed 0.3 Å off its place, so that no symmetry could hold it. That gained no more than 0.02 eV. A lower form may still have been missed. Zero-point motion and the entropy of vibrations are left out."]}, "run_times": {"this_property": ["Choice of a supercell: 3 s on 16 vCPUs (AMD EPYC).", "r²SCAN single point, 3 runs (4 atoms, 3,456 k-points, spin-polarised): 10 to 12 s each on 4 vCPUs (AMD EPYC), summing to 34 s.", "r²SCAN single point, 6 runs (64 atoms, spin-polarised): from 28 s (3×3×3 k-mesh) to 5.1 min (6×6×6 k-mesh) on 16 vCPUs (AMD EPYC), summing to 9.5 min.", "r²SCAN relaxation in a fixed cell, 6 runs (64 atoms, 3×3×3 k-mesh, spin-polarised): from 43 s (4 steps) to 5.8 min (5 steps) on 16 vCPUs (AMD EPYC), summing to 16 min.", "Together these used 6.8 vCPU-hours.", "Its runs, timed or not, include those on the perfect crystal, but not any shared ones behind its elements' energies and its competing phases."]}}